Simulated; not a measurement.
{"material": "amorphous Sb₂₇Ge₁₉Se₅₄", "nominal_atomic_percent": {"Ge": 19.0, "Sb": 27.0, "Se": 54.0}, "how_its_cells_were_made": "A learned potential (a NEP) cooled 6 melts of about 100 atoms (starting temperature 1200 K) at 0.7 K/ps, under 0.3 GPa, and another, PET-MAD, annealed them. VASP, in r²SCAN+rVV10 without spin, then relaxed each glass's atoms and volume at 0 K. The melts were cooled under a load, which was chosen to bring six trial glasses near their measured densities. So fast a quench leaves more disorder than a real glass has, and the composition may really crystallise or unmix.", "cell": "Number 5 of 6. One cell's values scatter about the glass's.", "atoms_in_the_cell": {"Ge": 19, "Sb": 26, "Se": 53}, "structure": {"method": "A learned potential's quench, last relaxed in r²SCAN+rVV10 by our DFT code.", "cubic_cell_side_angstrom": 14.326, "positions_angstrom": {"Ge": [[14.07, 6.92, 10.74], [6.43, 14.18, 9.59], [11.22, 7.69, 6.59], [8.24, 9.13, 7.14], [13.87, 3.76, 3.48], [6.57, 11.7, 7.23], [13.49, 13.59, 9.53], [8.81, 10.37, 13.66], [0.54, 8.78, 4.1], [4.6, 7.57, 11.78], [3.19, 12.0, 13.55], [10.99, 1.84, 3.2], [0.12, 12.01, 6.65], [2.11, 12.33, 4.3], [6.54, 10.76, 12.77], [10.65, 4.98, 10.72], [7.67, 3.02, 9.38], [5.39, 0.02, 4.78], [7.17, 9.61, 10.47]], "Sb": [[3.0, 3.21, 3.6], [11.95, 11.52, 5.77], [9.28, 4.15, 6.06], [8.54, 6.67, 14.04], [7.92, 13.44, 5.26], [10.18, 13.99, 9.91], [3.19, 4.89, 9.64], [3.47, 5.17, 0.97], [2.54, 2.48, 6.4], [6.16, 1.21, 12.9], [4.1, 7.02, 3.22], [10.42, 7.97, 4.03], [0.9, 0.27, 12.41], [0.6, 12.0, 2.07], [2.06, 9.46, 13.61], [7.89, 6.5, 4.09], [6.8, 2.98, 2.33], [11.09, 3.56, 0.72], [12.48, 8.76, 13.15], [8.24, 3.13, 13.02], [5.64, 6.5, 9.55], [1.83, 7.44, 9.14], [0.69, 3.59, 0.12], [10.09, 11.96, 2.32], [13.08, 3.91, 7.87], [10.49, 2.22, 11.51]], "Se": [[5.38, 1.94, 10.09], [1.99, 9.79, 2.14], [14.24, 10.78, 13.18], [9.26, 7.14, 7.92], [7.6, 13.7, 11.64], [12.29, 8.46, 10.58], [2.91, 13.19, 11.5], [4.48, 12.16, 4.37], [10.26, 12.24, 14.05], [0.65, 11.83, 8.93], [2.99, 9.15, 10.79], [5.59, 8.63, 13.65], [8.84, 5.2, 2.02], [2.33, 13.53, 0.85], [5.72, 4.15, 0.21], [1.71, 10.36, 5.78], [3.16, 5.96, 12.82], [13.16, 6.32, 6.91], [9.12, 9.98, 5.04], [1.18, 5.14, 4.38], [8.12, 1.22, 0.62], [5.05, 12.36, 8.98], [11.72, 13.82, 3.16], [7.33, 5.09, 10.85], [10.59, 3.3, 8.22], [8.94, 1.89, 4.59], [0.41, 1.22, 9.98], [9.39, 8.79, 1.05], [7.73, 12.88, 2.65], [2.38, 2.33, 12.98], [12.51, 2.6, 5.02], [6.98, 4.0, 7.12], [4.72, 1.14, 6.73], [10.93, 5.82, 13.27], [3.46, 4.86, 7.06], [12.28, 9.62, 7.51], [5.91, 9.31, 6.93], [8.59, 10.96, 8.68], [1.05, 14.0, 5.64], [12.87, 10.19, 3.65], [4.84, 1.08, 2.71], [12.67, 5.18, 2.02], [9.21, 8.99, 11.71], [5.16, 4.82, 4.15], [13.27, 4.62, 10.51], [11.9, 14.11, 7.83], [12.24, 12.98, 11.41], [5.44, 12.24, 14.28], [12.84, 2.42, 13.45], [0.1, 6.99, 13.12], [0.55, 1.96, 2.26], [6.37, 8.14, 2.74], [8.06, 0.35, 7.95]]}}, "density": {"method": "The volume that VASP's r²SCAN+rVV10 gave after the learned potential's quench.", "known_error": "It was about 4% under the measured density in 32 chalcogenide glasses and films.", "g_per_cm3": 4.93}, "thermal_conductivity": {"method": "Calculated by the harmonic theory of Allen and Feldman, in r²SCAN+rVV10 without spin, by our plane-wave PAW DFT code. That relaxed the cell's atoms again at its volume, to 0.003 eV/Å, and found its force constants by perturbation theory, at 300 eV and Γ. They were interpolated to 4×4×4 wavevectors. The long-ranged forces of the Born charges are left out in this cell, and the levels there are smeared by 0.05 eV. A mode's diffusivity sums its couplings to the others by the heat flux, and we gave that sum's delta function a Gaussian's standard deviation of 0.37 meV, which is four spacings of the lower half of the modes. The modes have Bose–Einstein statistics, and the structure is frozen at every temperature. Anharmonicity, the long free paths of sound waves, any electrons' heat and a film's interfaces are left out.", "known_error": "It usually reads low, and it failed its check on changes. For about 35 chalcogenide glasses and films at room temperature, it gave a median of about 0.75 of the measured value, and 0.6 to 1.15 for eight in ten. Most bulk selenides read about 0.7, as did Ge₂Sb₂Te₅, the best-measured film, while one laboratory's films and two Te-rich glasses mostly read high. It followed the changes among bulk Ge–Ga–Se glasses, but among like tellurides it did worse than assuming none. Other temperatures are unchecked, and many such glasses soften or crystallise below 600 K.", "at_300_k_w_per_m_k": 0.156, "along_x_y_and_z_at_300_k_w_per_m_k": [0.163, 0.134, 0.172], "by_temperature_w_per_m_k": {"100 K": 0.143, "150 K": 0.151, "200 K": 0.154, "250 K": 0.155, "300 K": 0.156, "400 K": 0.157, "500 K": 0.157, "600 K": 0.158}, "notes_on_the_results": {"cautions": ["Its response to a field was very uneven, or off by over 10% by the program's estimate, so it was run again without the field."]}}, "run_times": ["r²SCAN+rVV10 relaxation, perturbation theory with a field and Allen–Feldman sums in our DFT code (98 atoms): 1,131 s on 16 vCPUs (AMD EPYC).", "r²SCAN+rVV10 relaxation, perturbation theory and Allen–Feldman sums in our DFT code (98 atoms): 846 s on 16 vCPUs (AMD EPYC)."]}